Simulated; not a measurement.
{"formula": "KLuPo2", "space_group": "P6_3/mmc", "property": "spin–orbit splittings at the band edges", "method": {"name": "r²SCAN with spin–orbit coupling", "program": "dft", "known_error": "In our tests on 11 semiconductors with no atom heavier than tellurium, r²SCAN's split-off energies were typically 5% under the measured ones (in Carrier and Wei, arXiv:cond-mat/0403409), while its gaps are usually too narrow, and its spin splittings have had only one test against measurement (Sakano et al., arXiv:1205.3005)."}, "notes": ["The bands, and so the gap, were made self-consistent with spin–orbit coupling, with no atom moved.", "The crystal has an inversion, which with time reversal keeps every level twofold, so no band's spins are split.", "The remaining notes are on the crystal's structure and ground state.", "Nearly all the compounds of Po from which the hull is built are copies of like elements' compounds, so a missing competing phase is likelier than usual.", "Without spin–orbit coupling, the gap in r²SCAN+rVV10 of a compound of Pb, Bi or Po can be far wider than the real one, as it is in PbTe and Bi₂Te₃.", "With spin–orbit coupling a gap in r²SCAN+rVV10 is usually too narrow, so it needn't be nearer the real one than the gap without."], "structure": {"cell": {"a": 4.477, "c": 16.715}, "sites": [["K", "2c", "1/3", "2/3", 0.25], ["Lu", "2a", 0, 0, 0], ["Po", "4f", "1/3", "2/3", 0.6044]], "relaxed_in": "r²SCAN+rVV10", "starting_structure": "a guess, made by putting other elements into a structure that a learned potential had relaxed, and scaling its cell"}, "values": {"r²SCAN_gap_without_the_coupling_eV": 1.45, "r²SCAN_gap_with_the_coupling_eV": 0.64, "valence_top_at": "Γ", "conduction_bottom_at": "M", "valence_spin_splitting_meV": 0, "valence_spin_splitting_coefficient_α_eV_Å": 0, "conduction_spin_splitting_meV": 0, "conduction_spin_splitting_coefficient_α_eV_Å": 0}, "ground_state": {"method": "r²SCAN+rVV10", "program": "dft", "energy_above_hull_meV_per_atom": 8, "magnetic_order": "none"}, "notes_on_the_results": {"notes": ["Without the coupling, neither edge is a threefold level that lies clear of the other bands, so no split-off energy is given.", "The remaining notes are on the crystal's structure and ground state.", "The crystal lies 8 meV per atom above another structure of this formula, one built by analogy with a form of KErTe₂, in space group R-3m."]}, "run_times": {"this_property": ["r²SCAN single point, 2 runs (8 atoms): 7 s (50 k-points) and 15 s (243 k-points) on 4 vCPUs (AMD EPYC).", "r²SCAN single point with band energies, 3 runs (8 atoms, 50 k-points): from 11 s (bands at 10 k-points) to 17 s (bands at 45 k-points) on 4 vCPUs (AMD EPYC), summing to 42 s.", "r²SCAN+SOC single point with band energies (8 atoms, 50 k-points, with a search for the band edges over many further k-points): 2.9 min on 16 vCPUs (Intel Xeon).", "Together these used 50 vCPU-minutes."]}}